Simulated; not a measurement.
{"material": "amorphous Ho₀.₈Ta₀.₂O₁.₇ on Si", "family": "amorphous insulators on silicon, germanium and other cubic channels", "design": {"channel": "Si", "host": "Ho", "guest": "Ta", "share": 0.2, "nitrogen": 0}, "what": "one periodic stack of amorphous Ho₀.₈Ta₀.₂O₁.₇ and Si(001), with two interfaces", "formula": "Ho32Ta8O84Si88", "method": "A stack is periodic, with two abrupt interfaces on Si(001), and has no native oxide, interlayer, hydrogen or fixed charge. The insulator has just enough extra anions to take the electrons of the faces' cut bonds. The insulator was melted and quenched between the faces by the learned potential PET-MAD, with every mass set to 25 u, under restraints that keep the channel whole, its back bonds free of anions, the anions apart and the film unpolarised. Then r²SCAN relaxed it for up to about eight steps at one k-point, with the channel's inner planes held, and lined up the two sides by the potentials at their atoms. The insulator's edges are medians over 6 cells of the glass alone, which PET-MAD quenched and r²SCAN relaxed. They are from PBE0 with 1/ε∞ of exact exchange, in one snapshot of PET-MAD's zero-point and 300 K vibrations. The channel's edges are HSE06's at r²SCAN's lattice, with the valence edge raised as spin–orbit coupling raises r²SCAN's. The code is our DFT code, but for the channel's lattice and spin–orbit shift and the glass's ε∞, which are VASP's.", "check_against_measurements": {"summary": "This method failed its check, against internal photoemission from one group on 12 channels and photoemission from seven groups on silicon. Between channels, a change in the insulator's conduction edge over the channel's valence edge was 0.68 eV off (root mean square), where 0.5 was allowed and predicting no change gives 0.70. A change of insulator was 0.69 eV off for electrons, against 0.64, and 0.87 for holes, against 0.92. Without silica, both were about twice as far off as predicting no change. Against internal photoemission, the conduction edges of insulators other than silica lay 0.5 eV too low on silicon, on average, and 0.5 eV too high on germanium. Barriers for holes were 0.7 eV too high on average, and Al₂O₃'s and HfO₂'s on silicon 0.9 to 2.3 eV too high. Nine of the alloy channels weren't compared, SiGe among them. The channel's gap, which the barrier for electrons subtracts, is unchecked, as are the density, the permittivity and the bonds.", "properties": {}}, "known_limit": "Where our DFT code holds a lanthanide's 4f shell in the core, it uses pslibrary's PAW files with an added f projector. That projector was set by agreement with VASP, so a repeat in VASP isn't wholly independent.", "caveats": ["The potential feels no long-range field, and it sets where the ions near the interface end up, and so the interface's dipole. Melting eight pairs again in r²SCAN moved their mean barriers by up to 0.7 eV, and the standard errors leave that out.", "A stack has a gap if r²SCAN gives it over 0.3 eV at its one k-point. The others are averaged in, and the mean is unsound if they are the majority.", "The learned potential treated Ho as Y. DFT has Ho with its 4f shell in the core, so the edges leave out any 4f levels.", "By our own rule, a cell is partly crystallised if its cations' strongest Bragg peak is over half a perfect crystal's. Glassy ones have 0.15 to 0.4 of it, and some lie between.", "The hybrid's gaps of these glasses can miss those of real films by about 2 eV either way. Silica's is 9.9 eV against a measured 8.9 (Afanas'ev and Stesmans, 2000)."], "this_stack": {"electron_barrier_ev": 1.727, "hole_barrier_ev": 3.018, "r2scan_gap_at_one_k_point_ev": 1.179}, "mean_of_all_stacks": {"electron_barrier_ev": 1.633, "hole_barrier_ev": 3.113, "percent_with_a_gap": 90.0}, "partly_crystallised": false, "strongest_bragg_peak_of_the_cations": 0.238, "mean_atom_of_the_channel_faces": {"bonds_to_insulator_anions": 2.0, "bonds_to_insulator_cations": 0.0, "bonds_along_the_face": 0.0, "share_with_under_four_bonds": 0.0}, "largest_force_left_ev_angstrom": 0.088, "quench_ps": 13.8, "structure_from_learned_potential": {"lattice_angstrom": [[10.88, 0.0, 0.0], [0.0, 10.88, 0.0], [0.0, 0.0, 31.71]], "sites_fractional": [["Si", 0.9773, 0.9739, 0.4292], ["Si", 0.2705, 0.2663, 0.4254], ["Si", 0.0168, 0.5156, 0.4322], ["Si", 0.2206, 0.7269, 0.4298], ["Si", 0.5118, 0.0309, 0.4314], ["Si", 0.742, 0.2145, 0.4329], ["Si", 0.4767, 0.4652, 0.4216], ["Si", 0.7648, 0.7758, 0.4297], ["Si", 0.1204, 0.3749, 0.3866], ["Si", 0.3787, 0.1274, 0.3833], ["Si", 0.1206, 0.8696, 0.3859], ["Si", 0.3706, 0.6242, 0.387], ["Si", 0.6345, 0.362, 0.3871], ["Si", 0.8733, 0.1152, 0.3853], ["Si", 0.6174, 0.8801, 0.3889], ["Si", 0.8725, 0.6245, 0.3895], ["Si", 0.9975, 0.2473, 0.3439], ["Si", 0.2487, 0.9978, 0.3438], ["Si", 0.9957, 0.746, 0.3432], ["Si", 0.2467, 0.4994, 0.3431], ["Si", 0.5036, 0.251, 0.3416], ["Si", 0.7455, 0.9955, 0.3428], ["Si", 0.4985, 0.7502, 0.3448], ["Si", 0.7502, 0.4989, 0.345], ["Si", 0.125, 0.125, 0.3002], ["Si", 0.375, 0.375, 0.3002], ["Si", 0.125, 0.625, 0.3002], ["Si", 0.375, 0.875, 0.3002], ["Si", 0.625, 0.125, 0.3002], ["Si", 0.875, 0.375, 0.3002], ["Si", 0.625, 0.625, 0.3002], ["Si", 0.875, 0.875, 0.3002], ["Si", 0.0, 0.0, 0.2573], ["Si", 0.25, 0.25, 0.2573], ["Si", 0.0, 0.5, 0.2573], ["Si", 0.25, 0.75, 0.2573], ["Si", 0.5, 0.0, 0.2573], ["Si", 0.75, 0.25, 0.2573], ["Si", 0.5, 0.5, 0.2573], ["Si", 0.75, 0.75, 0.2573], ["Si", 0.125, 0.375, 0.2144], ["Si", 0.375, 0.125, 0.2144], ["Si", 0.125, 0.875, 0.2144], ["Si", 0.375, 0.625, 0.2144], ["Si", 0.625, 0.375, 0.2144], ["Si", 0.875, 0.125, 0.2144], ["Si", 0.625, 0.875, 0.2144], ["Si", 0.875, 0.625, 0.2144], ["Si", 0.0, 0.25, 0.1716], ["Si", 0.25, 0.0, 0.1716], ["Si", 0.0, 0.75, 0.1716], ["Si", 0.25, 0.5, 0.1716], ["Si", 0.5, 0.25, 0.1716], ["Si", 0.75, 0.0, 0.1716], ["Si", 0.5, 0.75, 0.1716], ["Si", 0.75, 0.5, 0.1716], ["Si", 0.125, 0.125, 0.1287], ["Si", 0.375, 0.375, 0.1287], ["Si", 0.125, 0.625, 0.1287], ["Si", 0.375, 0.875, 0.1287], ["Si", 0.625, 0.125, 0.1287], ["Si", 0.875, 0.375, 0.1287], ["Si", 0.625, 0.625, 0.1287], ["Si", 0.875, 0.875, 0.1287], ["Si", 0.002, 0.9971, 0.0846], ["Si", 0.2497, 0.2522, 0.085], ["Si", 0.0051, 0.4963, 0.0852], ["Si", 0.2544, 0.7456, 0.0861], ["Si", 0.5077, 0.9947, 0.0871], ["Si", 0.7508, 0.2502, 0.085], ["Si", 0.5028, 0.498, 0.0834], ["Si", 0.7576, 0.7433, 0.0841], ["Si", 0.1311, 0.379, 0.0389], ["Si", 0.383, 0.125, 0.0474], ["Si", 0.1332, 0.8715, 0.0434], ["Si", 0.378, 0.6241, 0.0404], ["Si", 0.6347, 0.3792, 0.0393], ["Si", 0.8749, 0.1221, 0.0421], ["Si", 0.6338, 0.8707, 0.0426], ["Si", 0.8867, 0.6184, 0.0401], ["Si", 0.9891, 0.259, 0.0003], ["Si", 0.2871, 0.9771, 0.0057], ["Si", 0.025, 0.7373, 0.9985], ["Si", 0.233, 0.5301, 0.9943], ["Si", 0.5163, 0.2337, 0.0027], ["Si", 0.7279, 0.0182, 0.9985], ["Si", 0.4918, 0.7673, 0.9997], ["Si", 0.7879, 0.4746, 0.994], ["O", 0.5899, 0.1219, 0.8297], ["O", 0.9696, 0.4585, 0.4764], ["Ho", 0.7409, 0.2637, 0.8247], ["O", 0.0546, 0.2212, 0.8706], ["O", 0.6915, 0.5257, 0.5424], ["Ta", 0.5974, 0.6208, 0.5061], ["Ho", 0.7302, 0.7676, 0.6416], ["O", 0.881, 0.3557, 0.9803], ["O", 0.8254, 0.601, 0.6259], ["O", 0.2562, 0.4563, 0.7677], ["Ho", 0.574, 0.3812, 0.7253], ["O", 0.5328, 0.1339, 0.6779], ["O", 0.2449, 0.2316, 0.8014], ["O", 0.4676, 0.2693, 0.9558], ["Ho", 0.0577, 0.3054, 0.6139], ["Ta", 0.5107, 0.742, 0.8928], ["Ho", 0.0704, 0.5292, 0.7263], ["Ho", 0.2412, 0.9972, 0.4933], ["O", 0.1375, 0.9161, 0.788], ["O", 0.213, 0.204, 0.4671], ["O", 0.2095, 0.6022, 0.6802], ["O", 0.5174, 0.5664, 0.8815], ["O", 0.618, 0.9038, 0.7587], ["O", 0.375, 0.1808, 0.8816], ["O", 0.451, 0.2373, 0.7603], ["O", 0.2956, 0.6421, 0.6047], ["Ho", 0.8694, 0.8727, 0.9052], ["O", 0.0344, 0.1946, 0.9569], ["Ta", 0.8444, 0.4442, 0.6558], ["O", 0.7244, 0.9766, 0.6757], ["O", 0.4617, 0.6386, 0.6696], ["O", 0.2712, 0.1238, 0.7152], ["Ta", 0.6175, 0.0478, 0.6309], ["O", 0.9612, 0.029, 0.7176], ["Ho", 0.1771, 0.6289, 0.8971], ["O", 0.2445, 0.4612, 0.8651], ["O", 0.3718, 0.3712, 0.4397], ["O", 0.2525, 0.0422, 0.963], ["O", 0.6252, 0.1239, 0.4445], ["O", 0.3753, 0.3716, 0.6962], ["O", 0.4734, 0.3595, 0.8336], ["Ho", 0.5321, 0.7227, 0.733], ["O", 0.6858, 0.2472, 0.8967], ["Ta", 0.4231, 0.1913, 0.8216], ["Ho", 0.3754, 0.81, 0.6434], ["Ho", 0.8843, 0.238, 0.909], ["O", 0.6705, 0.4015, 0.6609], ["O", 0.3906, 0.0225, 0.8012], ["O", 0.3762, 0.8647, 0.7104], ["O", 0.7141, 0.2777, 0.7573], ["O", 0.5425, 0.7287, 0.9532], ["Ho", 0.9062, 0.0402, 0.648], ["O", 0.0409, 0.0302, 0.4712], ["O", 0.3513, 0.0383, 0.6185], ["Ta", 0.3355, 0.5209, 0.6469], ["Ho", 0.0521, 0.688, 0.6313], ["O", 0.5256, 0.925, 0.8859], ["O", 0.4292, 0.9952, 0.4711], ["O", 0.4576, 0.6755, 0.5307], ["O", 0.5209, 0.5442, 0.7611], ["Ho", 0.9184, 0.5035, 0.5458], ["O", 0.3894, 0.8742, 0.9922], ["O", 0.2504, 0.7904, 0.475], ["O", 0.8513, 0.0522, 0.8711], ["O", 0.173, 0.1044, 0.5486], ["Ho", 0.0267, 0.7315, 0.8048], ["Ta", 0.269, 0.2894, 0.742], ["Ho", 0.1481, 0.9285, 0.7208], ["Ho", 0.4659, 0.036, 0.7348], ["O", 0.6143, 0.1204, 0.9887], ["O", 0.8261, 0.2446, 0.473], ["O", 0.9326, 0.2204, 0.7983], ["O", 0.2864, 0.4921, 0.9484], ["O", 0.902, 0.2584, 0.661], ["O", 0.7619, 0.0702, 0.6012], ["O", 0.0993, 0.316, 0.7297], ["Ho", 0.9018, 0.2453, 0.7312], ["O", 0.089, 0.1053, 0.628], ["O", 0.238, 0.3729, 0.629], ["O", 0.9723, 0.6833, 0.8772], ["O", 0.7543, 0.9864, 0.9493], ["O", 0.4829, 0.7582, 0.8263], ["O", 0.2148, 0.6925, 0.8293], ["Ho", 0.6362, 0.3676, 0.5925], ["O", 0.7011, 0.7287, 0.4753], ["O", 0.1748, 0.8671, 0.6409], ["O", 0.0565, 0.6415, 0.5627], ["O", 0.3375, 0.7542, 0.8989], ["Ho", 0.0847, 0.3701, 0.8237], ["O", 0.1268, 0.6149, 0.4447], ["Ho", 0.1871, 0.1277, 0.9097], ["O", 0.915, 0.8384, 0.6398], ["Ho", 0.2429, 0.6861, 0.5379], ["O", 0.7573, 0.5347, 0.9492], ["O", 0.0187, 0.7515, 0.7312], ["O", 0.0394, 0.3459, 0.5478], ["Ho", 0.8006, 0.5734, 0.8857], ["O", 0.8618, 0.8781, 0.8038], ["O", 0.5432, 0.5145, 0.4656], ["Ho", 0.2921, 0.8777, 0.8373], ["Ho", 0.3839, 0.5503, 0.814], ["O", 0.7067, 0.7617, 0.8784], ["O", 0.2383, 0.8743, 0.5559], ["O", 0.0202, 0.4859, 0.648], ["Ho", 0.8253, 0.8728, 0.7343], ["O", 0.8729, 0.8721, 0.444], ["O", 0.9629, 0.8082, 0.9601], ["O", 0.0142, 0.5361, 0.792], ["O", 0.7129, 0.7245, 0.7056], ["Ho", 0.0224, 0.2402, 0.4926], ["Ho", 0.389, 0.2366, 0.64], ["Ho", 0.6456, 0.9129, 0.8262], ["O", 0.127, 0.6349, 0.9775], ["Ho", 0.568, 0.1061, 0.9155], ["O", 0.8402, 0.3782, 0.5949], ["Ho", 0.4171, 0.3967, 0.903], ["Ho", 0.0059, 0.0486, 0.8249], ["O", 0.1367, 0.9691, 0.873], ["Ta", 0.1996, 0.0035, 0.5968], ["O", 0.4601, 0.4282, 0.6145], ["O", 0.8756, 0.452, 0.7147], ["O", 0.5494, 0.1885, 0.5985], ["O", 0.5599, 0.8842, 0.6197], ["O", 0.8642, 0.3975, 0.8622]]}, "structure_after_r2scan": {"lattice_angstrom": [[10.88, 0.0, 0.0], [0.0, 10.88, 0.0], [0.0, 0.0, 31.71]], "sites_fractional": [["Si", 0.9736, 0.9754, 0.4313], ["Si", 0.2664, 0.2671, 0.4248], ["Si", 0.0169, 0.5193, 0.431], ["Si", 0.2189, 0.7304, 0.4309], ["Si", 0.5079, 0.0329, 0.431], ["Si", 0.7344, 0.2171, 0.4317], ["Si", 0.4727, 0.4646, 0.4229], ["Si", 0.7627, 0.7766, 0.4309], ["Si", 0.1188, 0.3771, 0.386], ["Si", 0.376, 0.1289, 0.383], ["Si", 0.1186, 0.8728, 0.3873], ["Si", 0.3703, 0.6268, 0.3886], ["Si", 0.6299, 0.3647, 0.387], ["Si", 0.8707, 0.1161, 0.3862], ["Si", 0.6163, 0.8809, 0.3899], ["Si", 0.8702, 0.6268, 0.3898], ["Si", 0.9962, 0.2466, 0.3439], ["Si", 0.2477, 0.9978, 0.3438], ["Si", 0.9959, 0.7475, 0.3436], ["Si", 0.2483, 0.5011, 0.3433], ["Si", 0.5024, 0.2508, 0.3413], ["Si", 0.7451, 0.995, 0.3431], ["Si", 0.4989, 0.7502, 0.3451], ["Si", 0.7495, 0.4992, 0.3448], ["Si", 0.125, 0.125, 0.3002], ["Si", 0.375, 0.375, 0.3002], ["Si", 0.125, 0.625, 0.3002], ["Si", 0.375, 0.875, 0.3002], ["Si", 0.625, 0.125, 0.3002], ["Si", 0.875, 0.375, 0.3002], ["Si", 0.625, 0.625, 0.3002], ["Si", 0.875, 0.875, 0.3002], ["Si", 0.0, 0.0, 0.2573], ["Si", 0.25, 0.25, 0.2573], ["Si", 0.0, 0.5, 0.2573], ["Si", 0.25, 0.75, 0.2573], ["Si", 0.5, 0.0, 0.2573], ["Si", 0.75, 0.25, 0.2573], ["Si", 0.5, 0.5, 0.2573], ["Si", 0.75, 0.75, 0.2573], ["Si", 0.125, 0.375, 0.2144], ["Si", 0.375, 0.125, 0.2144], ["Si", 0.125, 0.875, 0.2144], ["Si", 0.375, 0.625, 0.2144], ["Si", 0.625, 0.375, 0.2144], ["Si", 0.875, 0.125, 0.2144], ["Si", 0.625, 0.875, 0.2144], ["Si", 0.875, 0.625, 0.2144], ["Si", 0.0, 0.25, 0.1716], ["Si", 0.25, 0.0, 0.1716], ["Si", 0.0, 0.75, 0.1716], ["Si", 0.25, 0.5, 0.1716], ["Si", 0.5, 0.25, 0.1716], ["Si", 0.75, 0.0, 0.1716], ["Si", 0.5, 0.75, 0.1716], ["Si", 0.75, 0.5, 0.1716], ["Si", 0.125, 0.125, 0.1287], ["Si", 0.375, 0.375, 0.1287], ["Si", 0.125, 0.625, 0.1287], ["Si", 0.375, 0.875, 0.1287], ["Si", 0.625, 0.125, 0.1287], ["Si", 0.875, 0.375, 0.1287], ["Si", 0.625, 0.625, 0.1287], ["Si", 0.875, 0.875, 0.1287], ["Si", 0.9997, 0.9995, 0.0845], ["Si", 0.2471, 0.2547, 0.0852], ["Si", 0.003, 0.4985, 0.0854], ["Si", 0.252, 0.7484, 0.0863], ["Si", 0.503, 0.9989, 0.0873], ["Si", 0.7504, 0.2506, 0.0844], ["Si", 0.5009, 0.5006, 0.0837], ["Si", 0.7552, 0.7453, 0.0847], ["Si", 0.1282, 0.3815, 0.0389], ["Si", 0.3779, 0.129, 0.0468], ["Si", 0.1313, 0.8751, 0.0437], ["Si", 0.3746, 0.627, 0.0405], ["Si", 0.6328, 0.3834, 0.0396], ["Si", 0.8744, 0.1232, 0.04], ["Si", 0.6291, 0.873, 0.0439], ["Si", 0.8835, 0.6216, 0.0408], ["Si", 0.9859, 0.2664, 0.9991], ["Si", 0.2809, 0.983, 0.0049], ["Si", 0.0222, 0.7401, 0.0001], ["Si", 0.2289, 0.5338, 0.9948], ["Si", 0.5133, 0.2393, 0.0037], ["Si", 0.7193, 0.0192, 0.9993], ["Si", 0.4847, 0.7746, 0.0011], ["Si", 0.7845, 0.4802, 0.9948], ["O", 0.5874, 0.1235, 0.829], ["O", 0.9699, 0.4592, 0.4753], ["Ho", 0.72, 0.2832, 0.825], ["O", 0.0578, 0.2364, 0.8662], ["O", 0.6841, 0.527, 0.5447], ["Ta", 0.5907, 0.6196, 0.5069], ["Ho", 0.7238, 0.7811, 0.6441], ["O", 0.8763, 0.3624, 0.9805], ["O", 0.8214, 0.6135, 0.6321], ["O", 0.2572, 0.4692, 0.771], ["Ho", 0.5662, 0.3952, 0.7253], ["O", 0.5308, 0.1452, 0.6815], ["O", 0.2494, 0.2408, 0.8028], ["O", 0.4673, 0.2749, 0.9561], ["Ho", 0.0463, 0.3139, 0.6137], ["Ta", 0.5043, 0.7494, 0.8952], ["Ho", 0.0622, 0.5392, 0.7278], ["Ho", 0.2381, 0.004, 0.4935], ["O", 0.1273, 0.9126, 0.7887], ["O", 0.2054, 0.2034, 0.4659], ["O", 0.2013, 0.6126, 0.6817], ["O", 0.5046, 0.5739, 0.8817], ["O", 0.605, 0.9143, 0.7583], ["O", 0.3752, 0.1928, 0.8825], ["O", 0.447, 0.2487, 0.7612], ["O", 0.2872, 0.6501, 0.6054], ["Ho", 0.8565, 0.8719, 0.9093], ["O", 0.0354, 0.2131, 0.9543], ["Ta", 0.8408, 0.4546, 0.6581], ["O", 0.7184, 0.9822, 0.6778], ["O", 0.4513, 0.6483, 0.6718], ["O", 0.2753, 0.1565, 0.709], ["Ta", 0.6061, 0.0576, 0.634], ["O", 0.9555, 0.0266, 0.7182], ["Ho", 0.1749, 0.6361, 0.8977], ["O", 0.2474, 0.4686, 0.8652], ["O", 0.3675, 0.3706, 0.4405], ["O", 0.2382, 0.0465, 0.9627], ["O", 0.6202, 0.1259, 0.4454], ["O", 0.3681, 0.3892, 0.698], ["O", 0.4862, 0.363, 0.8352], ["Ho", 0.5219, 0.7316, 0.7333], ["O", 0.6919, 0.2294, 0.8963], ["Ta", 0.4243, 0.1972, 0.823], ["Ho", 0.3626, 0.8179, 0.646], ["Ho", 0.889, 0.2423, 0.9052], ["O", 0.6682, 0.4054, 0.6629], ["O", 0.3859, 0.0303, 0.8011], ["O", 0.3641, 0.8724, 0.7124], ["O", 0.7072, 0.3019, 0.7574], ["O", 0.5358, 0.7325, 0.9546], ["Ho", 0.8981, 0.0496, 0.6504], ["O", 0.0341, 0.035, 0.4738], ["O", 0.3402, 0.0365, 0.6259], ["Ta", 0.3267, 0.5285, 0.648], ["Ho", 0.0411, 0.6926, 0.63], ["O", 0.5167, 0.9304, 0.8861], ["O", 0.4226, 0.9972, 0.4703], ["O", 0.4492, 0.6758, 0.5302], ["O", 0.5184, 0.5557, 0.7627], ["Ho", 0.9112, 0.4997, 0.5429], ["O", 0.3865, 0.8833, 0.9907], ["O", 0.2458, 0.7944, 0.4766], ["O", 0.8905, 0.0459, 0.8824], ["O", 0.2157, 0.1124, 0.5509], ["Ho", 0.0165, 0.7365, 0.808], ["Ta", 0.2691, 0.3034, 0.744], ["Ho", 0.1245, 0.9079, 0.7207], ["Ho", 0.4518, 0.0433, 0.7353], ["O", 0.6093, 0.1248, 0.99], ["O", 0.8174, 0.2528, 0.4718], ["O", 0.8942, 0.2029, 0.8016], ["O", 0.2815, 0.4963, 0.9484], ["O", 0.9042, 0.2651, 0.6647], ["O", 0.7506, 0.0921, 0.6061], ["O", 0.0904, 0.3261, 0.7421], ["Ho", 0.8938, 0.2574, 0.7355], ["O", 0.0685, 0.1096, 0.6195], ["O", 0.2288, 0.3789, 0.6304], ["O", 0.9666, 0.6906, 0.8788], ["O", 0.7317, 0.9788, 0.95], ["O", 0.4746, 0.7636, 0.8256], ["O", 0.205, 0.6978, 0.8315], ["Ho", 0.6287, 0.37, 0.5959], ["O", 0.6979, 0.7243, 0.4757], ["O", 0.1637, 0.8689, 0.644], ["O", 0.0484, 0.632, 0.5632], ["O", 0.3305, 0.7616, 0.8994], ["Ho", 0.1046, 0.3857, 0.8219], ["O", 0.1252, 0.6176, 0.4457], ["Ho", 0.1864, 0.141, 0.9091], ["O", 0.9073, 0.8484, 0.639], ["Ho", 0.235, 0.6902, 0.5386], ["O", 0.7535, 0.5433, 0.9501], ["O", 0.0061, 0.7512, 0.7335], ["O", 0.0217, 0.3365, 0.5466], ["Ho", 0.7961, 0.5812, 0.8869], ["O", 0.8447, 0.8839, 0.806], ["O", 0.5397, 0.5077, 0.4676], ["Ho", 0.2871, 0.8823, 0.836], ["Ho", 0.3898, 0.5622, 0.8164], ["O", 0.6941, 0.7636, 0.8787], ["O", 0.2119, 0.8746, 0.5572], ["O", 0.0169, 0.4929, 0.6505], ["Ho", 0.8085, 0.8853, 0.737], ["O", 0.8702, 0.8725, 0.4465], ["O", 0.9573, 0.8115, 0.9622], ["O", 0.0125, 0.5448, 0.794], ["O", 0.7038, 0.7356, 0.7077], ["Ho", 0.0119, 0.2486, 0.4876], ["Ho", 0.3747, 0.2405, 0.6451], ["Ho", 0.6298, 0.9137, 0.8258], ["O", 0.1237, 0.6391, 0.978], ["Ho", 0.5632, 0.1082, 0.9182], ["O", 0.8373, 0.3907, 0.5977], ["Ho", 0.412, 0.4028, 0.904], ["Ho", 0.0035, 0.0534, 0.8271], ["O", 0.1556, 0.9892, 0.8703], ["Ta", 0.1952, 0.0088, 0.597], ["O", 0.4555, 0.4356, 0.6185], ["O", 0.874, 0.4608, 0.7172], ["O", 0.532, 0.1955, 0.6024], ["O", 0.5509, 0.8918, 0.6235], ["O", 0.8432, 0.4061, 0.863]]}, "definitions": "The barrier for holes is the channel's valence edge less the insulator's, and that for electrons is the insulator's conduction edge less the channel's. By our own rule, the glass's valence edge passes over one filled level for every 20 anions, which in oxides usually puts it 0.2 to 0.7 eV under the highest, and with nitrogen can put it further. Its conduction edge passes over up to as many empty levels that are spread over fewer than ten atoms.", "run_times": ["r²SCAN and HSE06 on the channel's crystal in our DFT code (8 atoms): 26 s on 16 vCPUs (Intel Xeon).", "melt, quench and vibrations of the glass with PET-MAD, 6 runs (97 atoms): 1,754 to 2,064 s each on 4 vCPUs (AMD EPYC).", "r²SCAN relaxation of the glass in our DFT code, 6 runs (97 atoms): 87 to 272 s each on 16 vCPUs (AMD EPYC).", "levels of the glass in our DFT code, once with HSE06 and twice with dielectric-dependent PBE0, 6 runs (97 atoms): 202 to 281 s each on 16 vCPUs (AMD EPYC).", "melt and quench of the insulator on the channel with PET-MAD, 10 runs (212 atoms): 941 to 1,271 s each on 16 vCPUs (AMD EPYC).", "r²SCAN relaxation of the stack in our DFT code, 10 runs (212 atoms): 132 to 377 s each on 16 vCPUs (AMD EPYC, Intel Xeon)."]}